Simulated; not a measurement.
{"what": "Modifying a surface, as before an etch: N replaced by 3 F, on bare GaN(10-10)", "coverage": "3 exchanges in the cell, which is 3.0 per nm², or 1/2 for each (1×1) cell of the unreconstructed face", "series": "The coverage changes, through 1, 2, 3, 4 and 6 in the cell.", "method": "Plane-wave PAW DFT in our DFT code, with a smooth cutoff centred on 570 eV, a Γ-centred 2×2 mesh, a dipole correction, and Gaussian smearing of 0.02 eV, extrapolated to zero. Slabs and gases were relaxed in r²SCAN+rVV10. RPBE, rev-vdW-DF2 and HSE06 are single points on the r²SCAN+rVV10 structures and lattice, and of those only rev-vdW-DF2 has dispersion. The cell keeps the untreated lattice, so a modified layer can be strained. Energies have no zero-point, thermal or spin–orbit terms, and none is a barrier. Each slab's energy had a search for lower electronic states, spin-polarised ones included (a lighter one in HSE06). Each gas is the lowest of a few shapes, in each functional's own lowest spin, which needn't be the measured ground state.", "starting_surface": "Ga₄₈N₄₈, over 98.6 Å². The slab was cut from the bulk crystal, with 4 bilayers and a bare, relaxed back. The lowest 2 are held.", "search": "Basin hopping with short anneals, on the learned potentials PET-MAD-XS and PET-MAD-S (1.6), which have no spin, tried 11,950 structures, with the added atoms on the surface, in its bonds and beneath it. The lowest structures on like materials, at a lower coverage (repeated at other sites) and with other added elements were also tried here, first on a learned potential. The surface's own atoms could move, but none was added or lost beyond the exchange, which fixes only the net composition. A structure didn't count if a molecule had come off, if two like added atoms had bonded, if one lay among the held atoms, or if it stood over 6 Å above the starting top. DFT calculated 16 of them and relaxed 9, with PET-MAD-S choosing the optimiser's steps. The lowest in this cell needn't be the real surface's form, nor one that it can reach.", "known_errors": "This surface's values haven't been checked against measurements. On elemental metals, r²SCAN+rVV10 overbound 14 measured adatoms by a mean 12% of their bonds (0.41 eV), and RPBE erred by 5%. Against nine measured enthalpies of reactions among main-group gases, the bare electronic energies were off by a mean 2% (0.16 eV) in r²SCAN+rVV10, 8% in RPBE, 5% in rev-vdW-DF2 and 2% in HSE06. Against four of tungsten's fluorides, which also lack spin–orbit coupling, r²SCAN+rVV10 overbound by a mean 7% (0.9 eV). Removal energies haven't been checked against measurements, and aren't etch rates. They can jump by several eV between coverages, with how well the hole heals. Of about 1,600 whose remaining atoms another calculation also reached, a fifth were over 10% lower with the rest in its lowest known form. RPBE's removal energies can be far below the others'. In one test each on Si, TiN and HfO₂, relaxing the slabs in RPBE at its own volume raised them by 1, 5 and 19% (up to 0.65 eV), which closed under a fifth of that difference. A second search, twice as hard and from another seed, ended over 0.05 eV a cell above or below the first in 3 of 78 plain overlayers, and in 33 of 76 rebuilt layers. Those 33 differed by a median 3% of the mean reaction energy (0.04 eV), and four by over 10%. On the same structures and one k-point, VASP differed from our DFT code by a mean 0.7% in both 173 reaction energies (0.01 eV) and 100 removal energies (0.03 eV).", "lowest_structure_in_r²SCAN+rVV10": "The added atoms lie on the surface, and break none of its back bonds.", "reaction_energies_eV (negative is downhill)": [{"reaction": "N(surface) + 3 HF(g) → 3 F(surface) + NH₃(g)", "mean_from_the_starting_surface": {"r²SCAN+rVV10": -3.8, "RPBE": -2.98, "rev-vdW-DF2": -3.3, "HSE06": -3.33}, "methods_on_its_sign": "they agree", "mean_from_2_to_3_in_the_cell": {"r²SCAN+rVV10": -3.45, "RPBE": -2.33, "rev-vdW-DF2": -2.91, "HSE06": -2.79}}, {"reaction": "N(surface) + 3/2 F₂(g) → 3 F(surface) + 1/2 N₂(g)", "mean_from_the_starting_surface": {"r²SCAN+rVV10": -11.25, "RPBE": -10.27, "rev-vdW-DF2": -10.59, "HSE06": -10.94}, "methods_on_its_sign": "they agree"}], "taking_off_an_atom": {"about": "The energy to take one atom of the surface into the gas, alone or with ligands from within 5 Å. PET-MAD-S ranked up to 12 unlike atoms that have enough within that reach, mostly with only their own and the nearest others, and DFT relaxed what the easiest of those left behind. That had no further search, so each value is an upper bound on its reaction's energy in this cell. A lone atom was taken from a modified site. Bonds and moves are net changes, since a like atom can drop into the hole. Only these products were tried.", "from_this_surface": [{"leaves_as": "GaF₃(g)", "its_unpaired_electrons_in_r²SCAN+rVV10": 0, "energy_eV": {"r²SCAN+rVV10": 3.97, "RPBE": 2.34, "rev-vdW-DF2": 3.39, "HSE06": 3.17}, "methods_on_the_sign": "they agree", "bonds_cut": {"Ga–N": 2, "Ga–F": 3}, "its_ligands": "It had 2 of its 3 ligands, but by the net change it left 1 of those behind, and took 2 from other atoms.", "atoms_tried": 3, "largest_move_of_the_rest_Å": 0.43}]}, "the_modified_layer": {"about": "All in r²SCAN+rVV10, as means over each group. For the surface's own atoms, two numbers are the values before and after the modification. Bonds are judged by distance. A back bond joins two of the starting surface's atoms, other than H and terminal groups, and counts as broken once it's 25% longer or another atom has gone into it. ICOHP (more negative for a stronger covalent bond, and not a bond energy) and the bond order ICOBI come from our DFT code's own, still provisional projection, and compare only between bonds of the same elements. Bader's charges are left out where their basins are in doubt. Löwdin's depend on the projection, and show only trends.", "added_atoms": [{"atoms": "6 F, bonded to 1 Ga", "height_over_those_Å": 1.54, "Bader_charge_e": -0.71, "Löwdin_charge_e": -0.46, "F–Ga": {"length_Å": 1.734, "ICOHP_eV": -7.57, "ICOBI": 0.73}}, {"atoms": "3 F, bonded to 3 Ga", "height_over_those_Å": 0.29, "Bader_charge_e": -0.79, "Löwdin_charge_e": -0.39, "F–Ga": {"length_Å": 2.035, "range_Å": [1.98, 2.14], "ICOHP_eV": -3.34, "ICOBI": 0.29}}], "lowest_and_highest_added_atom_over_the_starting_top_Å": [-0.3, 1.79], "mean_distance_to_the_nearest_like_added_atom_Å": {"F": 2.82}, "the_surface's_atoms": [{"atoms": "9 Ga, bonded to 1 F of the added atoms", "rise_Å": 0.03, "Bader_charge_e": [1.64, 1.75], "change_of_Löwdin_charge_e": 0.11, "back_bonds_an_atom": {"before": 3.7, "kept": 3.0, "lost_in_the_exchange": 0.7}, "kept_back_bonds": {"to": "N", "length_Å": [1.924, 1.921], "ICOHP_eV": [-5.92, -5.98], "ICOBI": [0.709, 0.702]}}, {"atoms": "3 Ga, bonded to 2 F of the added atoms", "rise_Å": 0.35, "Bader_charge_e": [1.55, 1.83], "change_of_Löwdin_charge_e": 0.23, "back_bonds_an_atom": {"before": 3.0, "kept": 2.0, "lost_in_the_exchange": 1.0}, "kept_back_bonds": {"to": "N", "length_Å": [1.896, 1.909], "ICOHP_eV": [-6.12, -5.96], "ICOBI": [0.743, 0.703]}}], "broken_back_bonds_in_the_cell": 0}, "levels_eV": {"about": "The edges are the highest filled and lowest empty levels on the mesh, from the vacuum over the top face. The whole slab's are often states of its untreated back, so the upper half's take only levels with a third or more of their weight above about the starting slab's middle, and can jump by 1 eV or more as a level crosses that share. They are a thin slab's, which may be surface states, and aren't the bulk's ionisation energy or electron affinity.", "edges": {"r²SCAN+rVV10": {"before": {"whole_slab": [-5.87, -3.91], "upper_half": [-5.87, -3.91]}, "after": {"whole_slab": [-9.04, -7.01], "upper_half": [-9.04, -6.06]}}, "HSE06": {"before": {"whole_slab": [-6.27, -3.46], "upper_half": [-6.27, -3.46]}, "after": {"whole_slab": [-9.72, -6.81], "upper_half": [-9.72, -5.83]}}}, "rise_of_the_vacuum_level_over_the_held_atoms'_potential": {"r²SCAN+rVV10": 3.26, "RPBE": 3.19, "rev-vdW-DF2": 3.1, "HSE06": 3.51}}, "other_structures": {"others_that_r²SCAN+rVV10_relaxed_to_within_0.01_to_0.2_eV_a_cell": 0, "some_with_other_sites_or_bonds (which needn't be the next lowest)": [{"r²SCAN+rVV10_energy_above_this_one_eV_a_cell": 0.22, "added_atoms": "6 F bonded to 2 Ga; 2 F bonded to 1 Ga; 1 F bonded to 3 Ga. Broken bonds of the surface's own: 1. New ones: 1."}]}, "structure": {"about": "Relaxed in r²SCAN+rVV10, in Cartesian Å, and without its 48 deepest atoms.", "cell": [[10.845, 0.0, 0.0], [-4.937, 9.095, 0.0], [0.0, 0.0, 29.0]], "added": ["F 8.19 1.55 12.92", "F 2.93 4.58 12.92", "F -2.33 7.61 12.92", "F 0.64 2.13 12.63", "F 0.96 8.20 12.63", "F 6.22 5.17 12.63", "F 2.07 6.18 10.83", "F 1.74 0.12 10.83", "F 7.33 3.15 10.83"], "others": ["Ga 0.14 3.07 11.23", "Ga 5.40 0.04 11.23", "Ga 5.73 6.10 11.23", "Ga -2.19 7.36 11.23", "Ga 3.07 4.33 11.23", "Ga 8.33 1.30 11.23", "N 4.83 7.75 11.11", "N 4.51 1.68 11.11", "N -0.75 4.72 11.11", "N 1.87 3.22 10.25", "N 7.13 0.19 10.25", "N -3.39 6.25 10.25", "N 9.92 1.70 10.24", "N 4.66 4.74 10.24", "N -0.60 7.77 10.24", "Ga 5.78 9.05 10.21", "Ga 5.46 2.99 10.21", "Ga 0.20 6.02 10.21", "Ga -2.36 4.63 10.21", "Ga 2.90 1.60 10.21", "Ga 3.22 7.66 10.21", "Ga 6.82 0.77 8.41", "Ga -3.70 6.83 8.41", "Ga 1.56 3.80 8.41", "Ga 9.60 2.28 8.41", "Ga 4.34 5.31 8.41", "Ga -0.92 8.34 8.41", "N 5.90 2.48 8.38", "N -4.63 8.55 8.38", "N 0.63 5.52 8.38", "N 8.67 3.99 8.38", "N 3.08 0.96 8.38", "N 3.40 7.02 8.38", "N 0.46 2.49 7.49", "N 6.04 5.52 7.49", "N 0.78 8.55 7.49", "Ga 6.97 3.81 7.49", "Ga 1.38 0.78 7.49", "Ga 1.71 6.84 7.49", "Ga -1.08 5.31 7.48", "Ga 4.18 2.28 7.48", "Ga 4.51 8.34 7.48", "N 8.52 0.96 7.48", "N 3.25 3.99 7.48", "N -2.01 7.02 7.48"]}, "run_times": ["r²SCAN+rVV10 relaxation of the starting surface in our DFT code, with other functionals' single points (96 atoms): 776 s on 16 vCPUs (AMD EPYC).", "r²SCAN+rVV10 relaxations of a gas in our DFT code, with other functionals' single points, 5 runs (2 to 4 atoms): 56 to 1,851 s each on 8 vCPUs (AMD EPYC, Intel Xeon).", "relaxations with the treatment undone, on the learned potential PET-MAD-S (1.6): 184 s on 16 vCPUs (Intel Xeon).", "HSE06 single points in our DFT code, from r²SCAN+rVV10's states, 2 runs (96 to 102 atoms): 29 to 59 s each on one H100.", "basin hopping on the learned potentials PET-MAD-XS and PET-MAD-S (1.6), 2 runs (102 atoms): 1,731 to 2,125 s each on 16 vCPUs (AMD EPYC, Intel Xeon).", "r²SCAN+rVV10 relaxations of a coverage's candidates in our DFT code, with other functionals' single points (102 atoms): 1,072 s on 16 vCPUs (AMD EPYC).", "relaxations with a learned potential, and not DFT, 3 runs (102 atoms): 1 to 2 s each on one shared H100.", "r²SCAN+rVV10 relaxations of the surfaces that products leave behind, in our DFT code, with other functionals' single points (98 atoms): 431 s on 16 vCPUs (AMD EPYC)."]}